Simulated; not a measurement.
{"formula": "YbGa2", "space_group": "P6_3/mmc", "property": "Seebeck coefficient against doping and temperature", "of": {"carriers": "holes"}, "method": {"name": "Boltzmann equation at a constant relaxation time, on r²SCAN's bands with spin–orbit coupling", "program": "Our DFT code and BoltzTraP2 26.3.1", "known_error": "In our tests on six undoped semimetals at 300 K, it had the wrong sign in four, and missed the measured coefficients by 9 to 177 μV/K. In later tests with our DFT code on ScAs and WSi₂, whose bands overlap by over 1 eV, it had the right signs, and missed their small coefficients by up to 7 μV/K. Our only test on a doped crystal whose bands overlap by over 0.1 eV in r²SCAN was Cu₃SbSe₄, which is really a semiconductor, and there it missed measured coefficients by up to 340 μV/K."}, "notes": ["Each mass is that of one parabolic band with as many holes and the same conductivity or Seebeck coefficient. Those are of the holes alone, and count the undoped crystal's own among them. The Seebeck mass is null where no such band was found.", "The values without an axis are for grains of all orientations side by side.", "While one sign of carrier conducts, the coefficient depends on how the relaxation time changes with energy, and not on its length. The second set of values has scattering in proportion to the density of states, which in doped crystals missed measurements by more, nearly always falling short, and sometimes had the wrong sign. Among undoped semimetals it had the measured sign in CoSi, NbP, NbAs, TaAs and ScAs, but on r²SCAN's bands not in Fe₂VAl.", "Doping only moves the Fermi level in the static crystal's bands, which is crude at 10²¹ per cm³. Phonon drag and polarons are left out, and whether the crystal can be so doped or so heated isn't calculated.", "The remaining notes are on the crystal's structure and ground state.", "r²SCAN binds trivalent Yb too weakly, by about 0.6 eV for each Yb atom beyond its usual error, and divalent YbCl₂ by 0.4, in our tests against measurement. It also puts Yb's filled 4f levels too high, which narrows the gap of a compound of divalent Yb or closes it."], "caution": "Some of these results are doubtful; see the notes after them.", "values": {"net_doping_per_cm3": [1e+18, 1e+19, 1e+20, 1e+21], "seebeck_coefficient_microvolt_per_K": {"300 K": [-59, -59, -60, -68], "600 K": [-72, -72, -73, -79], "900 K": [-72, -72, -72, -77]}, "seebeck_coefficient_with_scattering_by_density_of_states_microvolt_per_K": {"300 K": [-93, -93, -95, -113], "600 K": [-91, -91, -92, -102], "900 K": [-66, -66, -67, -76]}, "seebeck_coefficient_by_axis_microvolt_per_K": {"a": {"300 K": [-62, -62, -63, -73], "600 K": [-74, -74, -75, -81], "900 K": [-72, -72, -72, -77]}, "c": {"300 K": [-38, -38, -38, -37], "600 K": [-58, -58, -58, -60], "900 K": [-71, -71, -71, -72]}}, "conductivity_over_relaxation_time_1e18_per_ohm_m_s": {"300 K": [79, 78, 77, 65], "600 K": [130, 130, 120, 110], "900 K": [170, 170, 170, 160]}, "conductivity_over_relaxation_time_by_axis_1e18_per_ohm_m_s": {"a": {"300 K": [100, 100, 100, 83], "600 K": [170, 170, 170, 150], "900 K": [230, 230, 230, 210]}, "c": {"300 K": [30, 30, 30, 27], "600 K": [43, 43, 43, 40], "900 K": [57, 57, 57, 54]}}, "undoped_seebeck_coefficient_microvolt_per_K": {"300 K": -59, "600 K": -72, "900 K": -72}, "undoped_seebeck_coefficient_with_scattering_by_density_of_states_microvolt_per_K": {"300 K": -93, "600 K": -91, "900 K": -66}, "undoped_seebeck_coefficient_by_axis_microvolt_per_K": {"a": {"300 K": -62, "600 K": -74, "900 K": -72}, "c": {"300 K": -38, "600 K": -58, "900 K": -71}}, "undoped_conductivity_over_relaxation_time_1e18_per_ohm_m_s": {"300 K": 79, "600 K": 130, "900 K": 170}, "undoped_conductivity_over_relaxation_time_by_axis_1e18_per_ohm_m_s": {"a": {"300 K": 100, "600 K": 170, "900 K": 230}, "c": {"300 K": 30, "600 K": 43, "900 K": 57}}, "undoped_carriers_of_each_sign_per_cm3": {"300 K": 1.3e+21, "600 K": 2.1e+21, "900 K": 2.9e+21}, "fermi_level_below_the_valence_band_top_eV": {"300 K": [0.54, 0.54, 0.54, 0.56], "600 K": [0.47, 0.47, 0.47, 0.49], "900 K": [0.4, 0.4, 0.4, 0.42]}, "conductivity_mass_in_electron_masses": {"300 K": [1.7, 1.7, 1.8, 2.8], "600 K": [2.9, 2.9, 3.0, 4.0], "900 K": [4.6, 4.6, 4.7, 5.7]}, "seebeck_mass_in_electron_masses": {"300 K": [null, null, null, null], "600 K": [0.29, 0.29, 0.29, 0.27], "900 K": [0.86, 0.86, 0.87, 0.94]}, "overlap_of_these_bands_eV": 0.64}, "structure": {"cell": {"a": 4.41, "c": 7.156}, "sites": [["Yb", "2b", 0, 0, 0.25], ["Ga", "4f", "1/3", "2/3", 0.0401]], "relaxed_in": "r²SCAN", "starting_structure": "a measured one from the Crystallography Open Database"}, "ground_state": {"method": "r²SCAN", "program": "our DFT code", "energy_above_hull_meV_per_atom": 0, "magnetic_order": "none"}, "notes_on_the_results": {"notes": ["The undoped crystal's own electrons and holes change the coefficient by 10 μV/K or more up to 10²¹ per cm³ at 300 K, up to 10²¹ at 600 K and up to 10²¹ at 900 K, and the second set's often at heavier doping and lower temperature too. Those values, of which some even have their sign reversed, hang on the overlap, and on giving electrons and holes the same relaxation time. r²SCAN can close a real gap.", "The bands have an overlap of 0.64 eV, against an overlap of 0.91 eV without spin–orbit coupling. A narrow gap or an overlap can change much with the method, and these results with it. r²SCAN puts empty f bands too low and filled ones too high, so these results would be unreliable if the narrow f bands of Yb lay near a band edge, which this calculation doesn't tell.", "Within 0.3 eV of their top, the valence bands have maxima at a point near k = (0, 0, 0.12) (2 valleys). Here k is in the reciprocal axes of the conventional cell. Valleys with a barrier of under 15 meV between them count as one.", "BoltzTraP2 interpolated the bands from 741 k-points that symmetry leaves distinct, and misses further points in and around the overlap by about 3 meV.", "If the real crystal has a gap, even HSE06 may leave it too narrow or closed, since the structure was relaxed without one, which can move the bonds that set it.", "The undoped values hang on the overlap, and the coefficient above all on the assumption that electrons and holes have the same relaxation time.", "No doping that was calculated gives the coefficient the carriers' own sign, so they have no power factor.", "The remaining notes are on the crystal's structure and ground state.", "Only estimates put some other structures of this formula higher, so one may still be lower. They rest partly on a stored DFT result in VASP's r²SCAN, shifted by a fit to the scale of our DFT code's r²SCAN, and partly on a structure that a learned potential relaxed, and DFT didn't.", "Spin–orbit coupling takes the ground state's density of states at the Fermi level from 0.29 to 1.92 per eV per atom. So large a change may come from a sharp peak, and is then unreliable."]}, "run_times": {"this_property": ["Our DFT code, r²SCAN+SOC single point with band energies, 4 runs (6 atoms, 600 k-points): from 14 s (bands at 48 k-points) to 47 s (bands at 248 k-points) on 16 vCPUs (Intel Xeon), summing to 2.0 min.", "BoltzTraP2, band interpolation and Boltzmann transport (6 atoms, 18 bands, 741 irreducible k-points): 65 s on 4 vCPUs (AMD EPYC).", "BoltzTraP2, band interpolation and search for valleys (6 atoms, 18 bands, 741 irreducible k-points): 46 s on 4 vCPUs (AMD EPYC).", "Together these used 39 vCPU-minutes."]}}